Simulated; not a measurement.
{"formula": "CaAl4Te7", "space_group": "Pmn2_1", "property": "band gap under pressure", "method": {"name": "r²SCAN+rVV10, from cells of slightly less and more volume with the shape and atoms relaxed, at 0 K", "program": "dft", "known_error": "In our tests of r²SCAN on nine mostly stiff crystals without moments, the gap's dE/d ln V was on average 1.0 eV from the measured one and its dE/dP 7 meV per GPa, though a soft crystal's error per GPa can be many times that."}, "notes": ["The slopes leave out spin–orbit coupling, which can change them.", "The remaining notes are on the crystal's structure and ground state.", "The gap in r²SCAN+rVV10 is typically 20 to 30% too narrow, by our tests.", "With spin–orbit coupling a gap in r²SCAN+rVV10 is usually too narrow, so it needn't be nearer the real one than the gap without."], "caution": "The crystal's structure or ground state is in some doubt; see the notes after the results.", "values": {"gap_slope_with_pressure_meV_per_GPa": -212, "gap_slope_with_log_volume_eV": 4.01, "least_direct_gap_slope_with_log_volume_eV": 3.89, "hydrostatic_bulk_modulus_GPa": 19.0}, "structure": {"cell": {"a": 17.007, "b": 7.029, "c": 6.906}, "sites": [["Ca", "2a", 0, 0.0642, 0], ["Al", "4b", 0.1212, 0.6464, 0.1997], ["Al", "4b", 0.2494, 0.8417, 0.7089], ["Te", "2a", 0, 0.8105, 0.3619], ["Te", "4b", 0.1133, 0.7179, 0.8295], ["Te", "4b", 0.1146, 0.2921, 0.3098], ["Te", "4b", 0.2451, 0.2023, 0.8231]], "relaxed_in": "r²SCAN+rVV10", "starting_structure": "a calculated one from the Alexandria database"}, "ground_state": {"method": "r²SCAN+rVV10", "program": "dft", "energy_above_hull_meV_per_atom": 59, "band_gap_eV": 2.14, "band_gap_with_spin_orbit_eV": 2.01, "magnetic_order": "none"}, "notes_on_the_results": {"notes": ["With 2% less and more volume (steps of 0.02 in ln V), and the shape and atoms relaxed, the pressure changes by +0.40 and −0.36 GPa, which is a bulk modulus of 19.0 GPa. Each 1% of volume changes a by 0.33%, b by 0.31% and c by 0.36%.", "The r²SCAN+rVV10 gap changes by −82 meV when squeezed and by +78 meV when stretched, so dE/d ln V is 4.01 eV and dE/dP is −211.5 meV per GPa.", "The least direct gap changes by −79 meV when squeezed and by +76 meV when stretched, so its dE/d ln V is 3.89 eV and its dE/dP is −205.0 meV per GPa.", "The remaining notes are on the crystal's structure and ground state.", "The ground state's band edges weren't searched for again with spin–orbit coupling, so its gap with that may be too wide."]}, "run_times": {"this_property": ["r²SCAN+rVV10 relaxation in a fixed cell, 6 runs (24 atoms, 60 k-points): from 59 s (3 steps) to 2.1 min (5 steps) on 16 vCPUs (Intel Xeon), summing to 9.2 min.", "r²SCAN+rVV10 single point with band energies, 3 runs (24 atoms): from 25 s (12 k-points, bands at 24 k-points) to 46 s (18 k-points, bands at 33 k-points) on 16 vCPUs (Intel Xeon), summing to 1.9 min.", "Together these used 3.0 vCPU-hours."]}}